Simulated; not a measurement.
{"formula": "Ca3UO6", "space_group": "R-3", "property": "relaxed structure and formation energy", "method": {"name": "r²SCAN", "program": "dft", "known_error": "On compounds of Pa to Cm in our tests, with or without rVV10, it missed over 50 measured formation enthalpies by 0.07 to 0.08 eV per atom and 147 volumes by 2.2% on average."}, "notes": ["A learned potential took the relaxation's first steps, and DFT finished it. No distortion of lower symmetry was looked for, except any that an order of spins or orbitals brings, so the crystal may be unstable against one.", "The values with spin–orbit coupling rest on a further run, with no atom moved. All the others leave it out. With Pa to Cm we haven't tested the coupling's effect on the formation energy against measurement, and it can differ much between functionals and between programs.", "The hull is built from a list of measured and predicted phases of these elements, in the same method. Most of those were relaxed by a learned potential and then loosely by DFT, which in a few left the potential's cell as it was.", "In our tests the cohesive energies of Th to Cm missed by up to 1 eV per atom.", "A label such as U1 counts that element's sites, in the structure's order.", "The formation energy is relative to fcc Ca, α-U and O₂ molecules.", "Uranium has no stable isotope, so this crystal is radioactive.", "Where empty 5f levels set the gap, that in r²SCAN can be far narrower than a hybrid functional's, and we haven't tested it against measurement.", "With spin–orbit coupling a gap in r²SCAN is usually too narrow, so it needn't be nearer the real one than the gap without."], "structure": {"cell": {"a": 9.623, "c": 11.394}, "sites": [["Ca", "18f", 0.0385, 0.2673, 0.2109], ["U", "3a", 0, 0, 0], ["U", "3b", 0, 0, 0.5], ["O", "18f", 0.0261, 0.181, 0.8862], ["O", "18f", 0.0296, 0.1994, 0.4057]], "relaxed_in": "r²SCAN", "before_relaxation": {"source": "a calculated one from the Materials Project", "space_group": "R-3", "cell": {"a": 9.643, "c": 11.397}, "sites": [["Ca", "18f", 0.0387, 0.2676, 0.2105], ["U", "3a", 0, 0, 0], ["U", "3b", 0, 0, 0.5], ["O", "18f", 0.0261, 0.1807, 0.8866], ["O", "18f", 0.0295, 0.1989, 0.4057]]}}, "values": {"formation_energy_eV_per_atom": -3.422, "energy_above_hull_meV_per_atom": 0, "cohesive_energy_eV_per_atom": 6.3, "band_gap_eV": 2.51, "gap_is_direct": true, "least_direct_gap_eV": 2.51, "density_g_per_cm3": 4.95, "volume_Å3_per_atom": 15.23, "magnetic_order": "none", "formation_energy_with_spin_orbit_eV_per_atom": -3.449, "band_gap_with_spin_orbit_eV": 2.16, "least_direct_gap_with_spin_orbit_eV": 2.16, "dimensions_of_bonding": 3, "is_polar": false, "nearest_neighbours_Å": {"U–O": 2.08, "Ca–O": 2.3}, "neighbours": {"Ca": "6 O at 2.30 to 2.49 Å", "U1": "6 O at 2.08 Å [UO₆ octahedron, angles 85 to 95°]", "U2": "6 O at 2.09 Å [UO₆ octahedron, angles 84 to 96°]", "O1": "1 U at 2.08 Å and 3 Ca (1 at 2.31 and 2 at 2.40 Å)", "O2": "1 U at 2.09 Å and 3 Ca (1 at 2.30, 1 at 2.37 and 1 at 2.49 Å)"}, "shortest_distances_of_other_pairs_Å": {"Ca–U": 3.4, "Ca–Ca": 3.51}, "lowest_mixture_of_other_formulas": [{"formula": "Ca2UO5", "space_group": "P2_1/c", "share_of_atoms": 0.8, "formation_energy_eV_per_atom": -3.417, "structure_is_from": "the Materials Project"}, {"formula": "CaO", "space_group": "Fm-3m", "share_of_atoms": 0.2, "formation_energy_eV_per_atom": -3.219, "structure_is_from": "the Materials Project"}], "energy_above_that_mixture_meV_per_atom": -44}, "measured": ["Measured on Ca3UO6 (phase not stated): formation enthalpy -3305.4 kJ/mol (298.15 K, solution calorimetry).", "Measured on Ca3UO6 (phase not stated): formation enthalpy -3305.4 kJ/mol, or -3.4258 eV/atom (298.15 K, solution calorimetry).", "Measured on Ca3UO6 (P21): volume 14.16 Å³/atom (diffraction)."], "notes_on_the_results": {"notes": ["Through its 6 O, Ca shares edges with 4 Ca and 2 U, and corners with 4 Ca (Ca–O–Ca 117 to 121°) and 2 U. Through its 6 O, each U shares edges with 6 Ca, and corners with 6 Ca.", "Another structure of this formula, one from the Materials Project in space group P2_1/c, lies 25 meV per atom above the crystal.", "The relaxed crystal is itself among the listed phases, one from the Materials Project, and the Materials Project or the COD lists a sample in its space group.", "No moments survive from a start with parallel spins.", "The band gap is direct, at Γ."]}, "run_times": {"relaxation_and_ground_state": ["r²SCAN single point, 3 runs (20 atoms): from 8 s (3×3×3 k-mesh) to 56 s (128 k-points) on 4 vCPUs, summing to 98 s.", "r²SCAN relaxation (20 atoms, 32 k-points, 6 steps): 50 s on 4 vCPUs (Intel Xeon 6975P-C).", "r²SCAN single point with band energies, 2 runs (20 atoms, 32 k-points): 14 s (bands at 3 k-points) and 26 s (bands at 55 k-points) on 4 vCPUs.", "r²SCAN+SOC single point with band energies (20 atoms, 3×3×3 k-mesh, bands at 7 k-points): 2.0 min on 4 vCPUs (Intel Xeon 6975P-C).", "r²SCAN+SOC single point with band energies (20 atoms, 3×3×3 k-mesh, with a search for the band edges over many further k-points): 3.4 min on 16 vCPUs (Intel Xeon).", "Together these used 76 vCPU-minutes."]}}